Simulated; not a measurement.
{"formula": "InSb", "space_group": "F-43m", "property": "sound speeds, the Debye temperature, and rough estimates of the thermal conductivity", "method": {"name": "Christoffel's equation for sound, starting from the crystal as relaxed in r²SCAN+D4", "program": "dft", "run_in": "r²SCAN+D4", "by_quantity": ["Debye temperature, longitudinal speed of sound, transverse speed of sound: r²SCAN+D4, from the elastic constants"], "in_general": "The elastic constants, from strained cells in the ground state's own method, give the speeds and the Debye temperature. Cahill's model gives the conductivity of a glass, and Slack's formula a rough one for the crystal, with no scattering calculated and the anharmonicity guessed from Poisson's ratio. In our test on 51 measured crystals, with r²SCAN's elastic constants, Slack's was typically off by a factor of 2.6, either way. The ground state's own program gives the stresses. Our own scripts fit the elastic constants to them, and apply the published formulas."}, "structure": {"cell": {"a": 6.532}, "sites": [["In", "4a", 0, 0, 0], ["Sb", "4c", 0.25, 0.25, 0.25]], "relaxed_in": "r²SCAN+D4", "starting_structure": "a measured one from the Crystallography Open Database"}, "values": {"longitudinal_sound_speed_of_a_polycrystal_in_km/s": 3.65, "shear_sound_speed_of_a_polycrystal_in_km/s": 2.0, "Debye_mean_of_the_sound_speeds_in_km/s": 2.22, "highest_sound_speed_in_any_direction_in_km/s": 3.88, "lowest_sound_speed_in_any_direction_in_km/s": 1.63, "acoustic_impedance_of_a_polycrystal_in_MRayl": 20.6, "Debye_temperature_from_the_elastic_constants_in_K": 202, "least_lattice_thermal_conductivity_at_300_K_by_Cahill's_model_in_W/(m_K)": 0.39, "lattice_thermal_conductivity_at_300_K_by_Slack's_formula_in_W/(m_K)": null}, "notes_on_the_results": {"notes": ["Sound, from the elastic constants by the DFT code's r²SCAN+D4: in a polycrystal 3.65 km/s lengthwise and 2.00 in shear, from a bulk modulus of 45.0 GPa, a shear modulus of 22.7 GPa and a density of 5.64 g/cm³. Its acoustic impedance is 20.6 MRayl.", "The three waves' speeds in km/s are 3.39, 2.30 and 2.30 along a. Over all directions they range from 1.63 to 3.88.", "Debye temperature: 202 K, from a mean speed of 2.22 km/s, which is over the single crystal's directions and weights the slowest waves most.", "Cahill's model gives 0.39 W/(m K) at 300 K for the conductivity that its lattice would have as a glass, which is roughly the least that it could have.", "In r²SCAN+D4 it is a metal, whose electrons carry and scatter heat, so Slack's estimate is left out.", "A scan of these strained cells with the program dftd4 found no sharp step in D4."]}, "run_times": {"this_calculation": ["r²SCAN+D4 relaxation in a fixed cell for the elastic constants, 2 runs (2 atoms, 18×18×18 k-mesh, 3 steps): 36 to 40 s each on 16 vCPUs (Intel Xeon).", "r²SCAN+D4 relaxation in a fixed cell for the elastic constants (2 atoms, 18×18×18 k-mesh, 1 step): 15 s on 4 vCPUs (AMD EPYC).", "dftd4, D4 dispersion coefficients under strain (2 atoms): 1 s on 4 vCPUs (AMD EPYC).", "Together these used 21 vCPU-minutes."]}}